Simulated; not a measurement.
{"title": "SiH₂(g) → SiH₂*, at the two atoms of one dimer (bare Si and bare Si) on otherwise Cl-covered Si(001)-2×1", "sort": "addition to dangling bonds", "process": "epitaxy on Si from the vapour, or its doping, pretreatment or contamination", "equation": "SiH₂(g) → SiH₂*", "surface": "Cl-covered Si(001)-2×1: rows of dimers, eight to a cell. Each dangling bond bears Cl, except at the reacting site. The site is the two atoms of one dimer (Si and Si), which are bare. What it costs to uncover a site isn't counted. In the equation, * marks a group on the surface.", "molecules": ["silylene"], "series": [{"series": "addition to dangling bonds, as the cover of the other sites changes (reaction: SiH₂(g) → SiH₂*; crystal: Si; face: (001)-2×1; at the two atoms of one dimer (bare Si and bare Si))", "what_changes": "the cover of the other sites", "here": "Cl"}, {"series": "addition to dangling bonds, as the reaction changes (crystal: Si; face: (001)-2×1; cover of the other sites: Cl; at the two atoms of one dimer (bare Si and bare Si))", "what_changes": "the reaction", "here": "SiH₂(g) → SiH₂*"}, {"series": "addition to dangling bonds, as the crystal changes (reaction: SiH₂(g) → SiH₂*; face: (001)-2×1; cover of the other sites: Cl; site: the two atoms of one dimer)", "what_changes": "the crystal", "here": "Si, at the two atoms of one dimer (bare Si and bare Si)"}, {"series": "addition to dangling bonds, as the site's atoms change (reaction: SiH₂(g) → SiH₂*; crystal: Si; face: (001)-2×1; cover of the other sites: Cl; site: the two atoms of one dimer)", "what_changes": "the site's atoms", "here": "at the two atoms of one dimer (bare Si and bare Si)"}], "method": {"slab": "The slab has 7 atomic layers, and was built at the bulk's r²SCAN+rVV10 lattice constants. Its lowest two layers are held, as is the underside's ending of H. The top's reconstruction and cover were chosen, and weren't tested against others. For this record DFT relaxed all but the 64 held atoms of the slab's 158 (Si₁₁₂H₃₂Cl₁₄), in a periodic cell of 15.37 by 15.37 Å at 90° (2.36 nm²) that is 27.5 Å high.", "dft": "Plane-wave PAW DFT in our DFT code, with a cutoff of 510 eV (around which the plane waves fade out), the single k-point (0.25, 0.25), Gaussian smearing of 0.02 eV and a dipole correction. Each gas is one molecule in a box, at the same cutoff. Structures were converged on r²SCAN+rVV10's own forces, to 0.03 eV/Å unless a doubt says otherwise, by our optimiser, in which a learned potential only chooses the next point. Each energy is then a single point with a search for lower electronic states, magnetic ones included. The values in HSE06-D3(BJ), rev-vdW-DF2 and RPBE are such single points on r²SCAN+rVV10's structures, and not those methods' own minima or saddles. RPBE has no dispersion term, so can put a state that dispersion binds, as it does a large adsorbed molecule, far too high.", "search": "Paths were searched with the potential PET-MAD (PET-MAD-S 1.6, learned from r²SCAN without spin), with D3(BJ) added. From 1 choice of reacting atoms it relaxed 111 poses with the bonds half made, tried to climb from 7 of them to saddles, and drove the bonds from 10 other starts, and found 12 paths, repeats included. One of the lowest paths was then tried in DFT. A lower path, or another reaction altogether, may exist. Any barrier between the gas and the path's start wasn't searched for in DFT.", "clusters": "A value “on a cluster” is the slab's in HSE06-D3(BJ), plus the named method's less HSE06-D3(BJ)'s on H14Si10, which is cut from each structure around the reacting atoms, with H on its 12 cut bonds. A gas is its own cluster. Those runs are our DFT code's, all-electron and scalar-relativistic, with the functionals in x2c-TZVPPall with added diffuse functions, and with no counterpoise correction. CCSD(T) is on restricted Hartree–Fock orbitals, with a frozen core and frozen natural orbitals, in x2c-TZVPPall, and MP2 adds the step to x2c-QZVPPall with diffuse functions, without extrapolating. Whatever the cluster leaves out, such as most of a molecule's binding by dispersion, stays the hybrid's. As a test of the cut, the change from r²SCAN+rVV10 to HSE06-D3(BJ) in the reaction energy differs by 0.02 eV between cluster and slab, or 0% of that value.", "zero_point_terms": "They are harmonic, from the vibrations of 9 atoms at and around the reacting bonds, with all the others held. Each is for r²SCAN+rVV10's own states, and needn't suit a method whose value is between others."}, "known_errors": ["This sort of step missed our check against measurements. Against the measured activation energy of acetylene's sticking on Si(001), with zero-point terms added and the lowest of our mechanisms, r²SCAN+rVV10 was 0.50 eV too low (311% of its size). On the same structures the error was 0.48 eV (302%) in HSE06-D3(BJ), 0.41 eV (255%) in rev-vdW-DF2, 0.01 eV (6%) in RPBE. An apparent activation energy of sticking is only a rough measure of the saddle's energy from the gas.", "In 94 random steps of this kind, a second search with two to four times the tries found a path more than 0.1 eV lower, or one with no barrier, in 6, where barriers averaged 1.0 eV. Six slower ones hadn't ended, and neither search can find a mechanism that wasn't among its routes.", "On our structures, mostly of non-metals, VASP's single points repeated 133 of r²SCAN+rVV10's barriers to 0.008 eV on average (1% of their mean size), and 159 reaction energies to 0.012 eV (1%). A finer k-mesh moved such values by under 0.01 eV on average (under 1%), and by 0.17 eV at most.", "Energies are electronic ones, extrapolated to no smearing, with no zero-point, thermal or entropy terms and no spin–orbit coupling. They hold for this slab and coverage, and the slab's size wasn't varied for this case."], "doubts": ["Some of these results are doubtful; see the notes after them."], "reacting_bonds": {"site_and_mechanism": "the Si atom bridges the two sites", "bonds_to_form": ["Si159–Si11", "Si159–Si12"]}, "outcome": "No barrier was found along this path. DFT followed it downhill to the reacted state. It starts 0.31 eV below the reactants apart, with the gas's nearest atom 3.8 Å from one of the surface's.", "values": [{"quantity": "barrier from the path's start to its end", "definition": "No saddle was found, in r²SCAN+rVV10. The other methods didn't test that.", "eV": {"r²SCAN+rVV10": 0.0}}, {"quantity": "reaction energy", "definition": "The energy of the path's end less that of the reactants apart. It's negative where the step releases energy. The product is the minimum in which this path ends, and may not be the lowest.", "eV": {"r²SCAN+rVV10": -3.95, "CCSD(T) on a cluster": -3.64, "HSE06-D3(BJ)": -3.91, "rev-vdW-DF2": -3.52, "RPBE": -3.11, "ωB97M-V on a cluster": -3.57}, "agreement": "The slab's 3 methods with dispersion agree on the sign, and span 0.43 eV, or 11% of r²SCAN+rVV10's value. RPBE, without dispersion, has the same sign as r²SCAN+rVV10.", "zero_point_term_to_add_eV": {"r²SCAN+rVV10": 0.16}}], "notes": ["HSE06-D3(BJ)'s values, and those on a cluster that build on them, are less sure, since the program warned of the surface before the step (dispersion reference change)."], "states": {"about": "All of these are r²SCAN+rVV10's, unless a key names another method. An atom's number is its place in the cell, and a bonded neighbour is any atom within about 1.3 times the sum of the covalent radii, which at a saddle can be a mere contact. Energies count from the surface before the step, with any arriving gas far away. Stiff vibrations are the harmonic ones above 1300 cm⁻¹, of the atoms around the reacting bonds alone. Bader's charges are left out where their basins were doubtful, and on a slab with covalent bonds between like atoms, where their signs can mislead. Löwdin's are on another scale, and are too positive by the electrons that their orbitals miss, as their mean shows. A slab's gap and edges are those of the whole thin slab at its k-points, surface states and underside included, so they aren't the material's own. Those points omit Γ, so they can overstate even the slab's gap, and serve only to compare states. Where a molecule has no bound empty level, its LUMO is a state of its box. The dipole is the whole cell's, and is positive where its positive end is on top.", "in_order": [{"state": "the surface before the step", "is": "a minimum", "bonded_neighbours_Å": {"Si11": "Si12 2.30, Si27 2.38, Si23 2.38", "Si12": "Si11 2.30, Si28 2.33, Si24 2.33"}, "loewdin_charges_e": {"Si11": -0.08, "Si12": 0.24, "mean of all atoms": 0.04}, "gap_eV": {"r²SCAN+rVV10": 1.18, "HSE06-D3(BJ)": 1.57}, "band_edges_from_the_vacuum_eV": {"r²SCAN+rVV10": {"highest_filled": -6.08, "lowest_empty": -4.9}, "HSE06-D3(BJ)": {"highest_filled": -6.34, "lowest_empty": -4.77}}, "dipole_e_Å": -1.12}, {"state": "the arriving gas", "is": "a molecule of SiH₂", "stiff_vibrations_per_cm": [2040, 2044], "bonded_neighbours_Å": {"Si159": "H161 1.52, H160 1.52"}, "loewdin_charges_e": {"Si159": 0.29, "mean of all atoms": 0.05}, "homo_lumo_gap_eV": {"r²SCAN+rVV10": 2.58, "HSE06-D3(BJ)": 3.01}}, {"state": "the path's start", "is": "no minimum, but the point from which DFT's free relaxation began, as the potential's search placed it", "energy_eV": -0.31, "lengths_Å": {"Si159–Si11": 4.32, "Si159–Si12": 3.9}}, {"state": "the path's end", "is": "a minimum", "energy_eV": -3.95, "lengths_Å": {"Si159–Si11": 2.32, "Si159–Si12": 2.32}, "stiff_vibrations_per_cm": [2214, 2248], "bonded_neighbours_Å": {"Si11": "Si159 2.32, Si23 2.34, Si27 2.34, Si12 2.45", "Si12": "Si159 2.32, Si28 2.34, Si24 2.34, Si11 2.45", "Si159": "H160 1.48, H161 1.48, Si12 2.32, Si11 2.32"}, "loewdin_charges_e": {"Si11": -0.01, "Si12": -0.01, "Si159": 0.38, "mean of all atoms": 0.04}, "gap_eV": {"r²SCAN+rVV10": 1.72, "HSE06-D3(BJ)": 2.13}, "dipole_e_Å": -0.94}]}, "structures": {"about": "Positions in Å of the reacting groups and the atoms that hold them, with the vacuum along +z. The slab is periodic in its plane, so two bonded atoms may be printed a cell apart. The minima and saddles are r²SCAN+rVV10's.", "the path's start": "Si11 8.75 7.69 14.63; Si12 10.98 7.69 15.30; Si23 7.78 5.74 13.79; Si24 11.42 5.85 13.84; Si27 7.78 9.64 13.78; Si28 11.42 9.54 13.83; Si159 9.44 7.92 18.88; H160 10.27 6.93 19.69; H161 10.17 9.11 19.50", "the path's end": "Si11 8.39 7.69 14.93; Si12 10.83 7.69 14.93; Si23 7.79 5.75 13.77; Si24 11.43 5.75 13.77; Si27 7.79 9.63 13.77; Si28 11.43 9.63 13.77; Si159 9.61 7.70 16.90; H160 9.61 6.46 17.72; H161 9.61 8.95 17.69"}, "notes_on_the_results": {"doubts": ["The single point of the arriving gas has a force of 0.24 eV/Å, where the run that made its structure had 0.01."]}, "run_times": ["relaxations with the learned potential PET-MAD and D3(BJ) (158 atoms): 107 s on 8 vCPUs (AMD EPYC).", "search for the step's paths with the learned potential PET-MAD and D3(BJ) (161 atoms): 1,918 s on 16 vCPUs (AMD EPYC).", "r²SCAN+rVV10 relaxation in our DFT code, with the learned potential PET-MAD choosing the steps (158 atoms): 74 s on 16 vCPUs (AMD EPYC).", "r²SCAN+rVV10 single point in our DFT code, with a search for lower electronic states, 3 runs (158 to 161 atoms): 151 to 559 s each on 16 vCPUs (AMD EPYC).", "r²SCAN+rVV10 relaxation of a molecule in our DFT code, with the learned potential PET-MAD choosing the steps (3 atoms): 16 s on 8 vCPUs (AMD EPYC).", "r²SCAN+rVV10 single point of a molecule in our DFT code, with a search for lower electronic states (3 atoms): 55 s on 8 vCPUs (AMD EPYC).", "r²SCAN+rVV10 search for saddles and their ends in our DFT code, with the learned potential PET-MAD choosing the steps (161 atoms): 298 s on 16 vCPUs (AMD EPYC).", "rev-vdW-DF2 single point of a molecule in our DFT code, with a search for lower electronic states (3 atoms): 14 s on 8 vCPUs (AMD EPYC).", "RPBE single point of a molecule in our DFT code, with a search for lower electronic states (3 atoms): 8 s on 8 vCPUs (AMD EPYC).", "HSE06-D3(BJ) single point of a molecule in our DFT code, with a search for lower electronic states (3 atoms): 20 s on 8 vCPUs (AMD EPYC).", "rev-vdW-DF2 single point in our DFT code, with a search for lower electronic states, 2 runs (158 to 161 atoms): 73 to 106 s each on 16 vCPUs (AMD EPYC).", "RPBE single point in our DFT code, with a search for lower electronic states, 2 runs (158 to 161 atoms): 59 to 89 s each on 16 vCPUs (AMD EPYC).", "HSE06-D3(BJ) single point in our DFT code, with a search for lower electronic states, 2 runs (158 to 161 atoms): 22 to 27 s each on one H200.", "r²SCAN+rVV10 force constants by finite differences in our DFT code, 2 runs (158 to 161 atoms): 429 to 979 s each on 16 vCPUs (AMD EPYC).", "r²SCAN+rVV10 force constants by finite differences in our DFT code (3 atoms): 43 s on 8 vCPUs (AMD EPYC).", "single points of a molecule or a capped cluster in HSE06-D3(BJ), ωB97M-V, r²SCAN+rVV10, in a triple-zeta basis, in our DFT code, 3 runs (3 to 24 atoms): 4 to 46 s each on 8 vCPUs (AMD EPYC).", "CCSD(T) of a molecule or a capped cluster in a triple-zeta basis, with MP2 in a quadruple-zeta one, in our DFT code, 2 runs (21 to 24 atoms): 105 to 108 s each on 32 vCPUs (AMD EPYC).", "CCSD(T) of a molecule or a capped cluster in a triple-zeta basis, with MP2 in a quadruple-zeta one, in our DFT code (3 atoms): 5 s on 8 vCPUs (AMD EPYC)."]}